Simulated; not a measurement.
{"formula": "RbSiAsS4", "space_group": "P2_1/m", "property": "Bader charges", "method": {"name": "r²SCAN+rVV10, with Bader's analysis of the density", "program": "our DFT code", "known_error": "In our tests on over 100 crystals, our DFT code's and VASP's mean charges of an element differed by 0.01 e in the median, and by about 0.3 e at most, in perchlorates, where our DFT code's match a calculation with all the electrons."}, "notes": ["Sites are numbered by element in the order of the structure's list, and are given only where an element's atoms differ by 0.05 e or more.", "A Bader charge is not an oxidation state: in a salt it's usually smaller, and in an alloy it also counts how the atoms share the space.", "Our own script averages the atoms' charges, and gives any maximum of the density on a bond between two like atoms of a non-metal or metalloid to those atoms.", "The remaining notes are on the crystal's structure and ground state.", "The gap in r²SCAN+rVV10 is typically 20 to 30% too narrow, by our tests."], "caution": "The crystal's structure or ground state is in some doubt; see the notes after the results.", "values": {"mean_charges_e": {"Rb": 0.85, "Si": 2.68, "As": 0.96, "S": -1.12}, "charges_of_unlike_sites_e": {"S1": -1.38, "S2": -1.03, "S3": -1.04}, "mean_basin_volumes_Å3": {"Rb": 28.2, "Si": 5.6, "As": 18.7, "S": 31.7}}, "structure": {"cell": {"a": 6.423, "b": 6.532, "c": 9.152, "beta": 110.38}, "sites": [["Rb", "2e", 0.2299, 0.25, 0.4482], ["Si", "2e", 0.7467, 0.25, 0.8263], ["As", "2e", 0.2824, 0.25, 0.0322], ["S", "2e", 0.9031, 0.25, 0.6671], ["S", "2e", 0.9475, 0.25, 0.071], ["S", "4f", 0.4812, 0.0052, 0.2076]], "relaxed_in": "r²SCAN+rVV10", "starting_structure": "a calculated one from the Alexandria database"}, "ground_state": {"method": "r²SCAN+rVV10", "program": "our DFT code", "energy_above_hull_meV_per_atom": 43, "magnetic_order": "none"}, "notes_on_the_results": {"notes": ["The remaining notes are on the crystal's structure and ground state.", "The crystal's relaxation moved far from the starting structure."]}, "run_times": {"this_property": ["Our DFT code, r²SCAN+rVV10 single point with Bader charges (14 atoms, 120 k-points): 7 s on 16 vCPUs (AMD EPYC)."]}}